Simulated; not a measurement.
{"formula": "RaMnO2", "space_group": "P3_121", "property": "altermagnetism and spin splitting", "method": {"name": "r²SCAN+U (U = 1.7 eV on Mn)", "program": "dft", "known_error": "Its classing of a given order agreed with a second analysis for all 137 antiferromagnets in our tests, so it is as sure as the calculated order and structure."}, "notes": ["The values leave out spin–orbit coupling.", "The remaining notes are on the crystal's structure and ground state.", "Nearly all the compounds of Ra from which the hull is built are copies of like elements' compounds, so a missing competing phase is likelier than usual.", "In our tests on oxides of divalent Mn or Ni, the gap in r²SCAN with a U was mostly too narrow, by up to 1.8 eV.", "r²SCAN+U can choose the wrong magnetic order, or give one to a crystal that really has none."], "structure": {"cell": {"a": 6.028, "c": 7.037}, "sites": [["Ra", "3a", 0.3451, 0, "1/3"], ["Mn", "3b", 0.4015, 0, "5/6"], ["O", "6c", 0.1335, 0.6926, 0.9664]], "relaxed_in": "r²SCAN+U (U = 1.7 eV on Mn)", "starting_structure": "a guess, made by putting other elements into another crystal's structure, with its cell estimated from like compounds, by learned potentials and a fit to DFT's volumes"}, "values": {"is_altermagnet": false, "largest_spin_moment_within_a_sphere_μB": 3.82}, "ground_state": {"method": "r²SCAN+U", "program": "dft", "energy_above_hull_meV_per_atom": 0, "magnetic_order": "antiferromagnetic"}, "notes_on_the_results": {"notes": ["In the calculated order, spins are opposed in all of the Mn–Mn pairs at 3.96 Å and in all at 4.80 Å. The real crystal's pattern can be another.", "It isn't an altermagnet, since a translation takes one spin's atoms to the other's, which makes the two spins' bands the same at every k-point. None of the orders that were searched is one."]}}